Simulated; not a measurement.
{"formula": "Sr2MgPt3Sn4", "space_group": "P-4m2", "property": "plasma frequency and Fermi velocity", "method": {"name": "r²SCAN", "program": "The DFT code and BoltzTraP2 26.3.1", "known_error": "In our tests on 28 metals, its plasma frequencies missed the measured ones by 13% in the median and were mostly too high, most of all in the magnets Fe and FeSn, at 1.7 and 2.6 times the measured."}, "notes": ["BoltzTraP2 interpolated the bands from 544 irreducible k-points. The sums over the Fermi surface are at 300 K, without spin–orbit coupling. The plasma frequency is Drude's, unscreened. All electrons are taken to have one mean free path λ, which isn't calculated. Correlations that make electrons heavier are left out."], "values": {"plasma_frequency_eV": 4.73, "rms_fermi_velocity_1e5_m_per_s": 6.85, "resistivity_times_mean_free_path_1e-16_ohm_m2": 15.7, "lowest_plasma_frequency_eV": 4.03, "highest_plasma_frequency_eV": 5.05, "resistivity_times_mean_free_path_along_best_axis_1e-16_ohm_m2": 13.6, "resistivity_times_mean_free_path_along_worst_axis_1e-16_ohm_m2": 22.5}, "structure": {"cell": {"a": 4.586, "c": 11.31}, "sites": [["Sr", "2g", 0, 0.5, 0.2525], ["Mg", "1a", 0, 0, 0], ["Pt", "1b", 0.5, 0.5, 0], ["Pt", "2g", 0, 0.5, 0.6241], ["Sn", "1c", 0.5, 0.5, 0.5], ["Sn", "1d", 0, 0, 0.5], ["Sn", "2g", 0, 0.5, 0.8597]], "relaxed_in": "r²SCAN", "starting_structure": "a calculated one from the Alexandria database"}, "ground_state": {"method": "r²SCAN", "program": "dft", "energy_above_hull_meV_per_atom": 56, "magnetic_order": "none"}, "notes_on_the_results": {"notes": ["The plasma frequency is 5.05 eV in the ab plane and 4.03 along c, with a root mean square of 4.73. On their own k-mesh, these sums have 0.43 states per eV and atom at the Fermi level.", "The resistivity times λ is 13.6 × 10⁻¹⁶ Ω m² in the ab plane and 22.5 along c, with a harmonic mean of 15.7."]}, "run_times": {"this_property": ["r²SCAN single point with band energies (10 atoms, 196 k-points, bands at 40 k-points): 35 s on 4 vCPUs (AMD EPYC).", "r²SCAN single point with band energies, 6 runs (10 atoms, 196 k-points): from 13 s (bands at 92 k-points) to 54 s (bands at 320 k-points) on 16 vCPUs (AMD EPYC), summing to 3.1 min.", "BoltzTraP2, band interpolation and Boltzmann transport, 4 runs (10 atoms, 7 bands): from 4 s (40 irreducible k-points) to 7 s (544 irreducible k-points) on 4 vCPUs (Intel Xeon), summing to 24 s.", "Together these used 54 vCPU-minutes."]}}